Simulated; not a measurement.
{"formula": "TiO2", "space_group": "I4_1/amd", "property": "relaxed structure and ground state", "method": {"name": "PBE", "program": "dft", "in_general": "The crystal is relaxed with density functional theory in a plane-wave PAW code, using PBE, a GGA functional, with spin. DFT starts from a learned potential's guess (PET-MAD or PET-OMat) where that lies near the starting structure, and from the starting structure too where the guess goes far. A few collinear magnetic orders are tried wherever a moment survives, and the relaxation keeps the starting symmetry unless such an order lowers it. All this is at 0 K, for perfectly ordered crystals, without zero-point energy, spin–orbit coupling, a Hubbard U or long-range dispersion forces."}, "values": {"volume_Å3_per_atom": 11.67, "density_g_per_cm3": 3.79, "formation_energy_eV_per_atom": -3.048, "band_gap_eV": 2.12, "least_direct_gap_eV": 2.43, "magnetic_order": "none"}, "structure": {"origin_choice": 2, "cell": {"a": 3.799, "c": 9.701}, "sites": [["Ti", "4a", 0, 0.75, 0.125], ["O", "8e", 0, 0.25, 0.0815]], "relaxed_in": "PBE", "starting_structure": "a measured one from the Crystallography Open Database", "before_relaxation": {"space_group": "I4_1/amd", "origin_choice": 2, "cell": {"a": 3.785, "c": 9.52}, "sites": [["Ti", "4a", 0, 0.75, 0.125], ["O", "8e", 0, 0.25, 0.0852]]}}, "measured": ["Measured at 298 K: a = 3.785 Å and c = 9.520 Å (Rezaee et al., CrystEngComm, 2011; COD 7206075). The relaxed volume is 2.7% larger. In the measured cell, the relaxed fractional coordinates put every atom within 0.04 Å of its measured place."], "notes_on_the_results": {"notes": ["Relaxed TiO₂: space group I4_1/amd, 6 atoms in the primitive cell, 11.67 Å³ per atom, 3.79 g/cm³", "Neighbours: Ti has 6 O (4 at 1.95 and 2 at 2.00 Å). O has 3 Ti (2 at 1.95 and 1 at 2.00 Å). The shortest Ti–Ti distance is 3.08 Å.", "Formation energy: −3.048 eV per atom, from hcp Ti (space group P6_3/mmc) and O₂ molecules.", "Magnetism: no moments survive from a start with parallel spins.", "Band gap (PBE): 2.12 eV, indirect, from a point near k = (0.43, 0.43, 0) to Γ. The least direct gap is 2.43 eV, at a point near k = (0, 0, 0.56). Here k is in the reciprocal axes of the conventional cell."]}, "run_times": {"this_calculation": ["PBE single point, 2 runs (6 atoms): 3 s (147 k-points, spin-polarised) and 4 s (512 k-points) on 4 vCPUs (AMD EPYC).", "PBE relaxation (6 atoms, 147 k-points, 7 steps): 6 s on 4 vCPUs (AMD EPYC).", "PBE single point with band energies, 2 runs (6 atoms, 147 k-points): 3 s (bands at 16 k-points) and 5 s (bands at 100 k-points) on 4 vCPUs (AMD EPYC).", "Together these used 84 vCPU-seconds."]}}